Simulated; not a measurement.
{"formula": "La8IrGa2", "space_group": "C2/m", "property": "plasma frequency and Fermi velocity", "method": {"name": "r²SCAN", "program": "The DFT code and BoltzTraP2 26.3.1", "known_error": "In our tests on 28 metals, its plasma frequencies missed the measured ones by 13% in the median and were mostly too high, most of all in the magnets Fe and FeSn, at 1.7 and 2.6 times the measured."}, "notes": ["BoltzTraP2 interpolated the bands from 3852 irreducible k-points. The sums over the Fermi surface are at 300 K, without spin–orbit coupling. The plasma frequency is Drude's, unscreened. All electrons are taken to have one mean free path λ, which isn't calculated. Correlations that make electrons heavier are left out."], "values": {"plasma_frequency_eV": 2.17, "rms_fermi_velocity_1e5_m_per_s": 2.54, "resistivity_times_mean_free_path_1e-16_ohm_m2": 28.5, "lowest_plasma_frequency_eV": 2.03, "highest_plasma_frequency_eV": 2.25, "resistivity_times_mean_free_path_along_best_axis_1e-16_ohm_m2": 26.0, "resistivity_times_mean_free_path_along_worst_axis_1e-16_ohm_m2": 32.9}, "structure": {"cell": {"a": 19.383, "b": 5.178, "c": 6.898, "beta": 105.43}, "sites": [["La", "4i", 0.0899, 0, 0.4325], ["La", "4i", 0.1557, 0, 0.9597], ["La", "4i", 0.2854, 0, 0.7126], ["La", "4i", 0.4804, 0, 0.2042], ["Ir", "2a", 0, 0, 0], ["Ga", "4i", 0.3193, 0, 0.2828]], "relaxed_in": "r²SCAN", "starting_structure": "a calculated one from the Alexandria database"}, "ground_state": {"method": "r²SCAN", "program": "dft", "energy_above_hull_meV_per_atom": 38, "magnetic_order": "none"}, "notes_on_the_results": {"notes": ["The plasma frequency is 2.25 eV at 14° from c, 2.23 along b and 2.03 at 14° from the normal to the bc plane, with a root mean square of 2.17. On their own k-mesh, these sums have 0.85 states per eV and atom at the Fermi level.", "The resistivity times λ is 26.0 × 10⁻¹⁶ Ω m² along b, 27.4 at 22° from c and 32.9 at 16° from [101], with a harmonic mean of 28.5."]}, "run_times": {"this_property": ["r²SCAN single point with band energies, 11 runs (11 atoms, 144 k-points): from 18 s (bands at 70 k-points) to 78 s (bands at 1,284 k-points) on 16 vCPUs (AMD EPYC), summing to 9.2 min.", "BoltzTraP2, band interpolation and Boltzmann transport, 4 runs (11 atoms, 9 bands): from 2 s (70 irreducible k-points) to 8 s (1,332 irreducible k-points) on 4 vCPUs (AMD EPYC), summing to 16 s.", "BoltzTraP2, band interpolation and Boltzmann transport (11 atoms, 9 bands, 3,852 irreducible k-points): 37 s on 32 vCPUs (AMD EPYC).", "Together these used 2.8 vCPU-hours."]}}